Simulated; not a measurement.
{"material": "amorphous SiO₂/largely crystalline HfO₂ with an oxide layer of Eu, at 3.6×10¹⁴ cations/cm²", "family": "thinner and thicker dipole layers between amorphous silica and largely crystalline hafnia", "design": {"dopant": "Eu", "codopant": null, "share": 50, "cations": 4}, "added_cations_1e14_per_cm2": {"Eu": 3.63}, "method": "Learned potentials made this structure. NEP89 quenched the two films, and PET-MAD relaxed them, and then, with every mass set to 25 u, melted the middle of the stack at 5000 K, held it at 3200 K for 4.5 ps, cooled it to 1400 K in 9 ps and then to 100 K, and relaxed it. r²SCAN in VASP at 420 eV (PAW, Γ point, dipole correction) then relaxed it for up to 12 steps, towards 0.12 eV/Å. Atoms tagged 0 stayed where the potentials put them, and those tagged 2 moved as one body. A threshold shift is the vacuum step of a blank, which is the same stack with a layer of HfO₂, less this stack's. The learned potential is poor for open 4f shells, so it melted Y in place of Eu, and only the DFT relaxation tells the two apart. There Eu is trivalent, with its 4f electrons held in the core, so their levels are left out of the gap. Our DFT code has no PAW file of Eu, Gd or Yb with 4f in the core, so VASP calculated these cells. The undoped ones are our DFT code's. The blank's layer has as many cations as this one. What HSE06 adds to the blank is taken from a blank with eight. No cell was tested for whether bonds still join the silica to the hafnia.", "check_against_measurements": "At this dose the method failed its check. With La, Al and Y, mean shifts from the blank were 0.165 V off, where predicting no shift gives 0.166, though the three came out in the measured order. From the stack with no layer, which wasn't the check's zero, they were 0.05 V off. The measured values were interpolated or scaled from other doses, and the other elements and quantities are unchecked at this one. No measured shift was compared for Eu.", "limits": "There is no silicon channel, gate metal or fixed charge, and the layer was put at the interface by hand. The potentials have no explicit long-range electrostatics. PET-MAD's energies favour large dipoles more than r²SCAN's do, so it probably exaggerates differences between layers. The slab's free faces can set its gap. The melt's height is fixed by an assumed volume for each oxide, which the added thickness mostly repeats.", "note": "This is one small glass. Its step scatters from glass to glass by 0.6 to 1.2 V, depending on the layer, so only the mean of many is a prediction. A state's shares are of its weight inside VASP's PAW spheres, and another division would give other shares.", "zero_of_the_shifts": "The blank only adds HfO₂ to HfO₂, which should shift nothing, yet its vacuum step lies 0.21 ± 0.05 V from that of the stack with no layer, for an unknown cause. So the zero of these shifts is unsure by about that much, and those from the blank were mostly more negative than the measured ones.", "threshold_shift_of_all_cells_V": {"mean": -0.26, "standard_error": 0.078, "cells": 127, "mean_from_the_stack_with_no_layer": -0.049}, "r2SCAN": {"vacuum_step_hafnia_less_silica_eV": -1.971, "slab_gap_eV": 3.941, "highest_filled_state_shares": {"O": 0.94, "Si": 0.02, "Hf": 0.0, "Eu": 0.04}, "lowest_empty_state_shares": {"O": 0.18, "Si": 0.0, "Hf": 0.49, "Eu": 0.34}, "threshold_shift_V": 1.054, "largest_force_left_eV_per_angstrom": 0.093, "dopants": {"Eu": {"effective_coordination_number": 4.83, "oxygen_bond_angstrom": 2.29, "share_of_its_oxygens_on_Si": 0.4, "share_of_its_oxygens_on_Hf": 0.85}}, "Si_O_Si_bridges": 39, "oxygens_on_one_Si": 18, "O_O_bonds": 0}, "structure_from_the_learned_potentials": {"cell_angstrom": [10.5, 10.5, 28.0], "elements": "O Si O O O O O O Si Si O O O Si O O O Si O O Si O O O Si Si O Si Si Si Si O O O O O O Si Si O Si O Si O O O O O Si Si O O O Si O O O Si O O Si O Si O O Si Si O O O O O Hf O O O Hf O O O O O O O O O Hf O Hf O O O O O O O Hf O O O O O Hf O Hf O O O Hf O Hf Hf Hf O O O Hf O Hf Hf O O O Hf Hf O Hf O Hf O O Hf O O O Hf O Hf Hf Hf O Hf O O O O Eu O Eu Eu Eu O O O", "tags": "1100001100011111010100011011000110001000100101011100010010010101011010002121112222112222121221221112211112122222121211112112212221221111121221111111111111", "positions_angstrom": [[8.742, 2.803, 12.03], [0.759, 1.172, 9.378], [7.84, 9.416, 5.788], [8.157, 5.403, 7.577], [1.144, 0.239, 6.034], [3.814, 4.537, 5.775], [6.876, 9.05, 10.43], [6.687, 0.982, 9.854], [5.002, 1.686, 6.31], [2.759, 5.348, 6.738], [5.724, 2.92, 5.564], [3.516, 1.442, 11.686], [4.403, 10.119, 9.937], [6.441, 1.946, 16.509], [5.893, 2.204, 12.475], [8.438, 7.971, 12.342], [7.448, 3.324, 9.086], [0.264, 5.418, 13.048], [1.737, 1.59, 8.157], [6.33, 3.216, 17.59], [8.158, 5.497, 5.95], [0.932, 2.723, 5.836], [3.029, 6.828, 6.156], [9.35, 4.629, 10.078], [10.03, 8.092, 11.858], [9.995, 9.21, 8.84], [9.977, 8.591, 10.336], [9.905, 3.464, 11.118], [6.322, 9.556, 6.354], [4.019, 7.942, 6.772], [8.679, 4.283, 8.627], [5.194, 5.83, 10.154], [1.317, 5.548, 14.315], [1.177, 5.092, 6.636], [6.14, 9.698, 7.972], [0.122, 8.522, 5.792], [9.275, 1.043, 14.506], [4.744, 5.787, 8.634], [5.435, 4.437, 6.019], [9.903, 0.354, 8.89], [4.555, 2.705, 11.704], [5.652, 0.36, 5.694], [0.051, 3.935, 6.414], [3.977, 4.045, 12.34], [9.838, 3.474, 7.809], [5.012, 2.996, 10.154], [8.956, 8.503, 7.828], [1.72, 0.22, 10.256], [3.178, 0.037, 10.942], [6.153, 2.376, 9.213], [4.578, 7.365, 8.208], [5.369, 8.294, 5.94], [9.338, 4.465, 5.46], [7.08, 8.891, 12.014], [8.583, 6.984, 5.549], [2.973, 9.179, 6.681], [0.237, 2.388, 10.272], [1.333, 9.26, 6.638], [5.412, 1.902, 7.855], [0.491, 4.134, 12.126], [9.041, 8.372, 6.206], [5.76, 8.189, 12.583], [1.845, 1.586, 6.537], [7.496, 10.246, 12.878], [5.596, 4.886, 7.581], [0.13, 1.468, 15.325], [5.976, 10.064, 9.524], [3.397, 1.702, 6.127], [2.931, 9.34, 11.983], [3.217, 5.222, 8.32], [0.969, 8.95, 8.195], [6.674, 5.241, 5.32], [6.49, 7.744, 22.254], [6.25, 5.595, 18.424], [10.447, 6.005, 22.627], [4.464, 7.44, 16.504], [1.12, 9.583, 16.865], [9.556, 9.473, 16.595], [2.388, 9.501, 22.674], [5.193, 9.493, 22.623], [2.707, 4.246, 20.85], [10.488, 4.257, 20.664], [4.34, 9.307, 18.974], [8.838, 2.634, 19.013], [2.389, 5.995, 22.668], [7.963, 0.747, 20.863], [6.489, 0.744, 22.25], [7.635, 9.498, 22.68], [4.613, 4.329, 18.204], [10.494, 0.748, 20.667], [0.681, 8.085, 18.119], [10.439, 2.508, 22.618], [2.713, 0.746, 20.859], [1.84, 8.175, 15.652], [5.244, 7.738, 20.665], [7.966, 7.751, 20.869], [4.117, 0.705, 18.337], [7.042, 8.076, 17.878], [0.411, 3.037, 15.217], [5.236, 4.243, 20.657], [2.383, 2.5, 22.669], [7.53, 0.913, 17.122], [7.925, 4.376, 18.443], [9.38, 5.263, 13.93], [5.265, 8.128, 14.618], [10.496, 7.762, 20.674], [3.654, 6.056, 18.986], [7.96, 4.252, 20.857], [3.827, 5.995, 21.14], [7.63, 2.497, 22.669], [9.078, 6.001, 21.153], [1.239, 4.25, 22.247], [2.372, 9.195, 13.863], [5.242, 0.74, 20.662], [4.089, 9.727, 14.584], [5.192, 5.989, 22.619], [9.007, 7.87, 17.814], [9.062, 9.534, 19.092], [5.267, 7.572, 18.423], [2.886, 6.279, 15.656], [5.188, 2.496, 22.616], [0.196, 8.995, 13.032], [5.667, 6.069, 14.172], [1.245, 7.751, 22.257], [1.24, 0.75, 22.252], [7.217, 8.145, 15.023], [3.829, 9.496, 21.146], [7.635, 5.994, 22.678], [9.073, 2.501, 21.144], [9.211, 5.995, 18.928], [10.445, 9.509, 22.638], [3.824, 2.497, 21.139], [3.851, 2.605, 18.986], [0.068, 1.216, 16.968], [5.034, 1.165, 16.68], [7.588, 1.777, 13.257], [0.253, 6.659, 12.016], [6.485, 4.245, 22.245], [9.09, 0.793, 18.211], [9.082, 9.501, 21.158], [2.714, 7.749, 20.862], [10.427, 4.9, 15.814], [3.894, 4.731, 16.458], [2.377, 0.227, 17.788], [8.591, 4.4, 16.602], [1.202, 0.23, 14.96], [7.574, 5.915, 15.05], [6.88, 2.43, 15.045], [8.985, 9.303, 14.49], [1.246, 6.346, 19.06], [4.599, 6.048, 12.196], [1.383, 5.564, 17.008], [3.373, 7.249, 13.844], [9.384, 6.804, 16.116]]}, "structure_after_r2SCAN": {"cell_angstrom": [10.5, 10.5, 28.0], "elements": "O Si O O O O O O Si Si O O O Si O O O Si O O Si O O O Si Si O Si Si Si Si O O O O O O Si Si O Si O Si O O O O O Si Si O O O Si O O O Si O O Si O Si O O Si Si O O O O O Hf O O O Hf O O O O O O O O O Hf O Hf O O O O O O O Hf O O O O O Hf O Hf O O O Hf O Hf Hf Hf O O O Hf O Hf Hf O O O Hf Hf O Hf O Hf O O Hf O O O Hf O Hf Hf Hf O Hf O O O O Eu O Eu Eu Eu O O O", "tags": "1100001100011111010100011011000110001000100101011100010010010101011010002121112222112222121221221112211112122222121211112112212221221111121221111111111111", "positions_angstrom": [[8.724, 2.777, 12.015], [0.762, 1.167, 9.375], [7.84, 9.416, 5.788], [8.157, 5.403, 7.577], [1.144, 0.239, 6.034], [3.814, 4.537, 5.775], [6.875, 9.058, 10.427], [6.674, 0.987, 9.859], [5.002, 1.686, 6.31], [2.759, 5.348, 6.738], [5.724, 2.92, 5.564], [3.536, 1.402, 11.693], [4.398, 10.097, 9.931], [6.441, 1.961, 16.475], [5.89, 2.237, 12.484], [8.435, 7.995, 12.328], [7.448, 3.324, 9.086], [0.24, 5.396, 13.033], [1.737, 1.59, 8.157], [6.358, 3.215, 17.573], [8.158, 5.497, 5.95], [0.932, 2.723, 5.836], [3.029, 6.828, 6.156], [9.34, 4.624, 10.087], [10.028, 8.078, 11.839], [9.995, 9.21, 8.84], [9.988, 8.583, 10.326], [9.891, 3.447, 11.11], [6.322, 9.556, 6.354], [4.019, 7.942, 6.772], [8.679, 4.283, 8.627], [5.214, 5.806, 10.142], [1.314, 5.563, 14.276], [1.177, 5.092, 6.636], [6.14, 9.698, 7.972], [0.122, 8.522, 5.792], [9.258, 1.082, 14.498], [4.744, 5.787, 8.634], [5.435, 4.437, 6.019], [9.903, 0.354, 8.89], [4.537, 2.692, 11.706], [5.652, 0.36, 5.694], [0.051, 3.935, 6.414], [3.898, 4.007, 12.346], [9.838, 3.474, 7.809], [5.003, 2.992, 10.162], [8.956, 8.503, 7.828], [1.722, 0.215, 10.254], [3.177, 0.014, 10.936], [6.146, 2.384, 9.213], [4.578, 7.365, 8.208], [5.369, 8.294, 5.94], [9.338, 4.465, 5.46], [7.066, 8.897, 12.009], [8.583, 6.984, 5.549], [2.973, 9.179, 6.681], [0.228, 2.373, 10.274], [1.333, 9.26, 6.638], [5.412, 1.902, 7.855], [0.476, 4.102, 12.132], [9.041, 8.372, 6.206], [5.755, 8.187, 12.59], [1.845, 1.586, 6.537], [7.448, 10.261, 12.881], [5.596, 4.886, 7.581], [0.123, 1.486, 15.32], [5.971, 10.067, 9.518], [3.397, 1.702, 6.127], [2.922, 9.319, 11.982], [3.217, 5.222, 8.32], [0.969, 8.95, 8.195], [6.674, 5.241, 5.32], [6.524, 7.731, 22.209], [6.276, 5.589, 18.334], [10.48, 5.992, 22.582], [4.445, 7.448, 16.491], [1.109, 9.581, 16.856], [9.543, 9.474, 16.634], [2.422, 9.488, 22.629], [5.227, 9.48, 22.578], [2.741, 4.233, 20.805], [10.521, 4.244, 20.619], [4.364, 9.307, 18.942], [8.831, 2.598, 18.992], [2.423, 5.983, 22.623], [7.997, 0.734, 20.818], [6.523, 0.732, 22.205], [7.669, 9.485, 22.635], [4.646, 4.318, 18.167], [10.528, 0.735, 20.622], [0.68, 8.083, 18.102], [10.473, 2.496, 22.573], [2.747, 0.733, 20.814], [1.825, 8.188, 15.648], [5.278, 7.725, 20.62], [7.999, 7.738, 20.824], [4.117, 0.702, 18.309], [7.05, 8.074, 17.853], [0.442, 3.054, 15.223], [5.27, 4.23, 20.613], [2.417, 2.488, 22.624], [7.532, 0.91, 17.053], [7.943, 4.352, 18.445], [9.365, 5.249, 13.935], [5.236, 8.13, 14.594], [10.529, 7.749, 20.629], [3.72, 6.04, 18.967], [7.993, 4.239, 20.812], [3.861, 5.982, 21.096], [7.664, 2.485, 22.624], [9.111, 5.988, 21.108], [1.273, 4.237, 22.202], [2.366, 9.22, 13.861], [5.276, 0.727, 20.618], [4.085, 9.741, 14.576], [5.226, 5.976, 22.574], [9.015, 7.857, 17.82], [9.046, 9.524, 19.078], [5.28, 7.57, 18.379], [2.887, 6.293, 15.618], [5.222, 2.483, 22.571], [0.222, 8.964, 13.009], [5.525, 6.066, 14.199], [1.279, 7.738, 22.212], [1.274, 0.737, 22.207], [7.169, 8.092, 15.022], [3.862, 9.484, 21.101], [7.669, 5.981, 22.633], [9.107, 2.488, 21.099], [9.202, 5.984, 18.92], [10.479, 9.496, 22.593], [3.857, 2.484, 21.094], [3.884, 2.598, 18.965], [0.058, 1.21, 16.961], [5.027, 1.194, 16.664], [7.574, 1.777, 13.245], [0.202, 6.622, 11.99], [6.519, 4.232, 22.201], [9.069, 0.768, 18.173], [9.115, 9.488, 21.113], [2.748, 7.736, 20.817], [10.426, 4.914, 15.781], [3.884, 4.739, 16.464], [2.396, 0.213, 17.748], [8.666, 4.352, 16.646], [1.17, 0.225, 14.95], [7.474, 5.815, 15.1], [6.873, 2.497, 15.023], [8.98, 9.276, 14.493], [1.283, 6.285, 19.039], [4.474, 6.056, 12.161], [1.394, 5.595, 16.938], [3.317, 7.315, 13.844], [9.354, 6.791, 16.13]]}, "run_times": ["melt and quench of 2 cells with the learned potential PET-MAD, 64 runs (154 atoms): 1,886 to 5,614 s each on 4 vCPUs (AMD EPYC, Intel Xeon).", "r²SCAN relaxation in VASP, 127 runs (154 atoms): 874 to 3,984 s each on 16 vCPUs (AMD EPYC, Intel Xeon).", "HSE06 single point in VASP, 4 runs (154 atoms): 1,485 to 1,872 s each on 16 vCPUs (AMD EPYC, Intel Xeon)."]}